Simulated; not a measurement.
{"formula": "YTaO4", "space_group": "I4_1/a", "property": "point defect", "of": {"defect": "Ta on Y's site"}, "method": {"name": "HSE06 supercell at one k-point, with the atoms held where r²SCAN left them after a search in PBEsol, and corrected for its size", "program": "VASP 6.6.1, with our DFT code for the band gap and the permittivities, and pydefect 0.10.1 for the correction"}, "notes": ["Charges from +2 to 0 were calculated, in a supercell of 60 atoms whose images lie 9.9 Å apart. There, at one mean-value k-point, away from Γ, VASP relaxed eleven defect structures with PBEsol, and then, with r²SCAN, the best at each charge that the defect held. A relaxation stops, often at its first step in the second functional, once it is predicted to gain under 4 meV more in the first or 8 meV in the second, and that gain is counted. One that runs out of steps may have up to 50 meV left. The size correction (after Kumagai and Oba) uses a static permittivity of 15 to 21 by axis.", "Each charge's spin was chosen at a k-point that splits degenerate levels, and in PBEsol unless another came close there, so a higher one may be the true one. Only the nearest neighbours are listed, so longer bonds may be left out.", "In such a compound of Ta, HSE06's gap may be too wide as well as too narrow, and the levels' depths err with it.", "The remaining notes are on the crystal's structure and ground state.", "In a wide-gap oxide of Ti, V, Nb, Ta, Mo or W, the gap in r²SCAN is typically 0 to 15% below the measured edge of absorption, by our tests."], "caution": "Some of these results are doubtful; see the notes after them.", "values": {"host_band_gap_eV": 6.06, "stable_charges": [2, 1, 0], "further_charges_may_be_stable": true, "transition_levels": [{"charges": "+2/+1", "above_valence_band_eV": 3.98, "below_conduction_band_eV": 2.08}, {"charges": "+1/0", "above_valence_band_eV": 5.2, "below_conduction_band_eV": 0.85}]}, "structure": {"origin_choice": 2, "cell": {"a": 5.198, "c": 10.96}, "sites": [["Y", "4a", 0, 0.25, 0.125], ["Ta", "4b", 0, 0.25, 0.625], ["O", "16f", 0.1793, 0.0015, 0.7156]], "relaxed_in": "r²SCAN", "starting_structure": "a guess, made by putting other elements into another crystal's structure, and relaxing or resizing it with learned potentials"}, "ground_state": {"method": "r²SCAN", "program": "our DFT code", "energy_above_hull_meV_per_atom": 15, "magnetic_order": "none"}, "notes_on_the_results": {"notes": ["VASP then ran HSE06 on three of the defect's structures and on the perfect cell, with the atoms held. Those are the states that were stable in r²SCAN or might become so, with any other spin that lay lowest in PBEsol but that neither of the two could hold, and the hybrid hasn't tested any other charge. The valence-band top is the perfect cell's highest level, moved by r²SCAN's step from its k-point to the true top, and the gap of 6.1 eV is HSE06's by our DFT code. These values leave out spin–orbit coupling, which narrows the ground state's gap by 0.02 eV.", "As the Fermi level rises through the gap, the defect's charge goes from +2 to +1, then 0. (+2/+1) lies 3.98 eV above the valence-band top and 2.08 eV below the conduction-band bottom. (+1/0) lies 5.20 eV above the valence-band top and 0.85 eV below the conduction-band bottom. No negative state was found to be stable in the gap.", "Counting from the valence-band top, the study from r²SCAN's energies, in the same gap, has (+2/+1) at 4.09 eV; (+1/0) at 5.05 eV.", "At a charge of +2, it has 8 O at 2.06 to 2.22 Å, where Y had 8 O at 2.34 to 2.37 Å. At a charge of +1, with one unpaired electron and 88% of the atoms' spin on one Ta, it has 8 O at 2.16 to 2.22 Å, where Y had 8 O at 2.34 to 2.37 Å. At a charge of 0, with two unpaired electrons and 75% of the atoms' spin on one Ta, it has 8 O at 2.21 to 2.28 Å, where Y had 8 O at 2.34 to 2.37 Å.", "Where Ta has a partly filled d or f shell, its levels are less sure, since its structures and spins come from semilocal functionals, and a hybrid too can misplace such a shell. No run was made at a negative charge, since the search stops where PBEsol shows no level of the defect's own for more electrons, so such a state isn't ruled out.", "The remaining notes are on the crystal's structure and ground state.", "The crystal lies 15 meV per atom above another structure of this formula, a measured one (COD 1535553) in space group P2/c."], "on_the_method": {"known_error": "This sort of defect wasn't checked systematically, but donors' levels deeper than 0.1 eV were 0.3 eV from measured ones on average, and anion vacancies' 0.5 eV."}}, "run_times": {"this_property": ["Our DFT code, r²SCAN single point (12 atoms, 75 k-points): 7 s on 4 vCPUs (Intel Xeon).", "Our DFT code, HSE06 single point with band energies (12 atoms, 32 k-points, bands at 4 k-points): 28 s on 16 vCPUs (Intel Xeon).", "Our DFT code, r²SCAN single point with band energies (12 atoms, 128 k-points, bands at 4 k-points): 9 s on 4 vCPUs (Intel Xeon).", "Our DFT code, r²SCAN DFPT Γ-point phonons, permittivity and Born charges with their ground state (12 atoms, 75 k-points, further k-points of its own for the field's response): 15 s on 16 vCPUs (AMD EPYC).", "pydefect, finite-size charge corrections, 9 runs: 2 to 3 s each on 4 vCPUs, summing to 19 s.", "Its runs, timed or not, include those on the perfect crystal, and the semilocal search for the defect's structures."]}}